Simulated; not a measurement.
{"formula": "RbU2O6", "space_group": "Imma", "property": "electric field gradients and quadrupole couplings", "method": {"name": "r²SCAN+U (U = 1 eV on uranium)", "program": "dft", "known_error": "In our tests on 74 crystals, none a known magnet or with a U, 83 quadrupole couplings lay typically 10% from the measured ones, but small ones can be far off, and in four salts with nearly degenerate d orbitals Fe's Mössbauer splittings were mostly 1.6 to 3 times too large."}, "notes": ["The gradients are for atoms at rest. Vzz is the tensor's principal value of largest size. A coupling is the size of eQVzz/h, for the isotope's tabulated quadrupole moment Q (Stone, IAEA, INDC(NDS)-0833, 2021). A site's number counts its element's sites in the structure's order.", "Spin–orbit coupling is left out, which can move the gradients at and beside U. In our tests it moved some heavy elements' by next to nothing, and Bi's in Bi₂Se₃ by over half.", "The gradients are those of the magnetic state, whose order, uneven filling of the orbitals or slight distortion can give a site a gradient or an asymmetry that the structure's symmetry forbids. Where it makes a site's atoms differ, the largest is given. An NQR line leaves out the hyperfine field of that order, which would split it.", "The remaining notes are on the crystal's structure and ground state.", "The ground state's moments on uranium are the spins alone, without the orbital moments that spin–orbit coupling brings. The real moments on uranium, and their order, may be quite different, or they may vanish.", "In our tests on UO₂, CeO₂ and CeF₃, the gap in r²SCAN+U was about 1 to 3 eV too narrow (against the measured gaps in Chen and Kaltsoyannis, J. Phys. Chem. C 126, 11426, 2022; Lukens et al., Chemical Science, 2023; and Itoh et al., Journal of Luminescence, 2009).", "With spin–orbit coupling a gap in r²SCAN+U is usually too narrow, so it needn't be nearer the real one than the gap without.", "r²SCAN+U can choose the wrong magnetic order, or give one to a crystal that really has none.", "With a U, an order of the f orbitals can distort a crystal far more than it really does."], "caution": "Some of these results are doubtful; see the notes after them.", "values": {"sites": {"Rb": {"Vzz_1e21_V_per_m2": 0.92, "asymmetry": 0.68, "Vzz_axis": "along b", "isotope": "87Rb", "quadrupole_coupling_size_MHz": 2.97, "highest_NQR_line_MHz": 1.6}, "U1": {"Vzz_1e21_V_per_m2": null}, "U2": {"Vzz_1e21_V_per_m2": null}, "O1": {"Vzz_1e21_V_per_m2": 1.27, "asymmetry": 0.96, "isotope": "17O", "quadrupole_coupling_size_MHz": 0.788, "highest_NQR_line_MHz": 0.21}, "O2": {"Vzz_1e21_V_per_m2": 2.47, "asymmetry": 0.51, "isotope": "17O", "quadrupole_coupling_size_MHz": 1.53, "highest_NQR_line_MHz": 0.439}, "O3": {"Vzz_1e21_V_per_m2": 2.09, "asymmetry": 0.63, "isotope": "17O", "quadrupole_coupling_size_MHz": 1.29, "highest_NQR_line_MHz": 0.363}}}, "structure": {"cell": {"a": 7.847, "b": 7.974, "c": 11.218}, "sites": [["Rb", "4e", 0, 0.25, 0.599], ["U", "4a", 0, 0, 0], ["U", "4c", 0.25, 0.25, 0.25], ["O", "4e", 0, 0.25, 0.3201], ["O", "4e", 0, 0.25, 0.9389], ["O", "16j", 0.1882, 0.0563, 0.1219]], "relaxed_in": "r²SCAN+U (U = 1 eV on uranium)", "starting_structure": "a calculated one from the Alexandria database"}, "ground_state": {"method": "r²SCAN+U", "program": "dft", "energy_above_hull_meV_per_atom": 39, "magnetic_order": "antiferromagnetic"}, "notes_on_the_results": {"notes": ["In 10²¹ V/m², Vzz comes out as +7.38 (asymmetry 0.56) at U1 and −11.9 (asymmetry 0.85) at U2. That isn't given as a value, since the f shell may be partly filled, and this calculation can't be relied on for which of its orbitals are filled.", "Where the asymmetry is near 1, Vzz's sign and axis say little.", "The remaining notes are on the crystal's structure and ground state.", "The crystal's relaxation began in space group Fd-3m with 18 atoms in the primitive cell, and didn't keep that symmetry.", "The electrons with a U may settle in several states, and this is the lowest that a search found in this cell."]}, "run_times": {"this_property": ["r²SCAN+U single point with electric field gradients (18 atoms, 5×5×5 k-mesh, spin-polarised): 54 s on 16 vCPUs (AMD EPYC)."]}}